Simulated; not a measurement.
{"formula": "CoZrF6", "space_group": "R-3", "property": "vacancy", "of": {"defect": "Co vacancy", "charge": 0}, "method": {"name": "r²SCAN+U (U = 2.3 eV on Co) supercell, relaxed in a fixed cell", "program": "dft", "known_error": ""}, "notes": ["It is in an antiferromagnetic supercell of 64 atoms that repeats every 11.0 Å.", "With a U, the energy of elemental Co has a shift that is fitted to measured formation enthalpies.", "In the compound the chemical potential of Co is at most its element's, and wherever it is lower, the vacancy costs less by as much.", "Only the neutral defect was calculated, though in a crystal with a gap a charged one may cost less.", "The remaining notes are on the crystal's structure and ground state.", "In our tests on five chlorides and bromides, the gap in r²SCAN with a U was up to 1.5 eV too narrow. We have tested no fluoride, whose gap may be several eV too narrow.", "r²SCAN+U can choose the wrong magnetic order, or give one to a crystal that really has none."], "caution": "Some of these results are doubtful; see the notes after them.", "values": {"formation_energy_with_its_atom_put_in_its_element_eV": 5.88, "element_as": "Co's fitted energy", "change_of_net_moment_muB": null}, "structure": {"cell": {"a": 5.481, "c": 13.91}, "sites": [["Co", "3a", 0, 0, 0], ["Zr", "3b", 0, 0, 0.5], ["F", "18f", -0.0029, 0.4075, 0.7498]], "relaxed_in": "r²SCAN+U (U = 2.3 eV on Co)", "starting_structure": "a measured one from the Crystallography Open Database"}, "ground_state": {"method": "r²SCAN+U", "program": "dft", "energy_above_hull_meV_per_atom": 21, "magnetic_order": "antiferromagnetic"}, "notes_on_the_results": {"notes": ["Those differ slightly, which adds to the error of any difference between the runs, and can by itself fail a check.", "Relaxing moves the nearest atoms: 6 F by 0.19 Å outwards.", "It has a net moment of 3.94 μB. This cell's electrons don't divide between the spins in whole numbers, as a lone defect's would, so its moment is unsure. The crystal's gap in r²SCAN+U is 4.00 eV, and the vacancy leaves 2.0 empty states in it, about 0.6 eV above the valence band, and 1.0 empty states in it, about 1.6 eV above the valence band, and 1.0 empty states in it, about 2.8 eV above the valence band, and 6.0 empty states in it, about 3.4 eV above the valence band, and 1.0 holes in the valence band or near it. Electrons or holes crowd the band of so small a cell, and an estimate of that, 0.16 eV, has been taken off the energy. Even so, the vacancy's energy can lie 0.5 eV from a lone one's.", "If Co's charge in the crystal is +2, as was assumed, its vacancy leaves two holes. A U can hold them on single atoms, so relaxations were started with them on chosen atoms, and with none chosen. In the lowest, they go partly to 1 Co at 5.6 Å and 1 Co at 7.8 Å from the empty site. The moment within those atoms' spheres is 2.8 to 3.2 μB, against 2.7 in the crystal. Of the three starts, two ended in that state. The start on 1 Co at 5.5 Å and 1 Co at 5.6 Å ended with them partly on 1 Co at 7.8 Å, at about the same energy. No start put a lone hole on a single anion. Other placements may be lower.", "A learned potential (PET-OMat) gave DFT its first guess, and found no other low minimum by pushing the atoms around this vacancy. Two further starting structures for DFT had a new bond between two of the vacancy's anions. Those gave no clearly lower form."]}, "run_times": {"this_property": ["The learned potential PET-OMat, relaxations of a supercell with a vacancy (63 atoms, 1 defect position): 56 s on 16 vCPUs (AMD EPYC).", "r²SCAN+U relaxation in a fixed cell, 7 runs (9 k-points, spin-polarised): from 49 s (64 atoms, 5 steps) to 6.8 min (63 atoms, 15 steps) on 16 vCPUs (AMD EPYC), summing to 26 min.", "r²SCAN+U relaxation in a fixed cell, with its SCF unconverged, 3 runs (63 atoms, 9 k-points, spin-polarised): 4.9 to 6.7 min each on 16 vCPUs (AMD EPYC), summing to 18 min.", "r²SCAN+U relaxation in a fixed cell, 3 runs (63 atoms, 9 k-points, spin-polarised): from 23 min (5 steps) to 95 min (13 steps) on 32 vCPUs (AMD EPYC), summing to 3.3 h.", "r²SCAN+U single point (16 atoms, 36 k-points, spin-polarised): 18 s on 4 vCPUs (AMD EPYC).", "r²SCAN+U single point, 2 runs (spin-polarised): 10 s (16 atoms, 64 k-points) and 71 s (63 atoms, 16 k-points) on 16 vCPUs (AMD EPYC).", "Together these used 119 vCPU-hours.", "Its runs, timed or not, include those on the perfect crystal, but not any shared ones behind its element's energy."]}}